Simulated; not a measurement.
{"title": "Infrared bands before and after a step. AsH₃(g) → AsH₂* + H*, at the two atoms of one dimer (bare Si and bare Ge) on Si(001)-2×1", "sort": "dissociative adsorption", "process": "epitaxy on Si from the vapour, or its doping, pretreatment or contamination", "equation": "AsH₃(g) → AsH₂* + H*", "surface": "Si(001)-2×1: rows of dimers, eight to a cell. It is clean. The site is the two atoms of one dimer (Si and Ge), which are bare. In the equation, * marks a group on the surface.", "molecules": ["arsine"], "series": [{"series": "dissociative adsorption, as the site's atoms change (reaction: AsH₃(g) → AsH₂* + H*; crystal: Si; face: (001)-2×1; cover of the other sites: none; site: the two atoms of one dimer)", "what_changes": "the site's atoms", "here": "at the two atoms of one dimer (bare Si and bare Ge)"}, {"series": "dissociative adsorption, as the reaction changes (crystal: Si; face: (001)-2×1; cover of the other sites: none; at the two atoms of one dimer (bare Si and bare Ge))", "what_changes": "the reaction", "here": "AsH₃(g) → AsH₂* + H*"}, {"series": "dissociative adsorption, as the crystal changes (reaction: AsH₃(g) → AsH₂* + H*; face: (001)-2×1; cover of the other sites: none; strain: that of growth on Si; at the two atoms of one dimer (bare Si and bare Ge))", "what_changes": "the crystal", "here": "Si"}, {"series": "dissociative adsorption, as the cover of the other sites changes (reaction: AsH₃(g) → AsH₂* + H*; crystal: Si; face: (001)-2×1; at the two atoms of one dimer (bare Si and bare Ge))", "what_changes": "the cover of the other sites", "here": "none"}, {"series": "dissociative adsorption, as the site changes (reaction: AsH₃(g) → AsH₂* + H*; crystal: Si; face: (001)-2×1; cover of the other sites: none; site's atoms: Si and Ge)", "what_changes": "the site", "here": "at the two atoms of one dimer (bare Si and bare Ge)"}], "method": {"structures": "The slab has 7 atomic layers, and was built at the bulk's r²SCAN+rVV10 lattice constants. Its lowest two layers are held, as is the underside's ending of H. The top's reconstruction and cover were chosen, and weren't tested against others. A learned potential (or in a few steps a rule) proposed the step's product, and r²SCAN+rVV10 in our DFT code relaxed it and the surface before the step. Lower forms may exist. The periodic cell is 15.37 by 15.37 Å at 90°, with about 10 Å of vacuum along z. For this record each method relaxed all but the 64 held atoms again, in that same cell, by our quasi-Newton optimiser on VASP's forces, to 0.015 eV/Å unless a doubt says otherwise.", "dft": "Plane-wave PAW DFT in VASP 6.6.1, with a cutoff of 520 eV, the single k-point (0.25, 0.25), Gaussian smearing of 0.02 eV, a dipole correction, and no spin unless a note says so. A value is r²SCAN+rVV10's unless it names another method.", "vibrations": "Each method's force constants are from central differences of its forces, at ±0.03 Å, or ±0.015 Å for an H on C, N, O, F or another H. Only the atoms whose positions are listed move: the added and the reacting groups, some other groups whose bond to H the step stretches, shortens or turns, and some of the atoms that hold them. The others are held in place, and atoms that a translation of the slab relates share their constants.", "bands": "A band gathers nearby modes with one assignment, and gives their summed intensity and their mean wavenumber, weighted by the intensities of r²SCAN+rVV10's modes. Another method's modes, and those with every moving H replaced by D, are matched by overlap, and left out where that is poor. Modes under 300 cm⁻¹ aren't given, nor the slab's own, nor most that are dark because like groups move out of phase. A band's coupling is the kinetic energy that the held neighbours would have as free masses, as a share of its own. It's stated from 4%, where the band is less sure, and the band is left out from 8%, or from 30% for a ligand's own motion. Some that are given still lie among the slab's own phonons, and would mix with them.", "assignments": "Our code makes the assignments, by each bond's share of the potential energy and the bends' kinetic energies. Shares are rough for bends, and for bonds in a ring or a bridge, so a name with a share under half is unsure too. “On” lists a group's bonded neighbours, and a dash says nothing of a bond's order. A force constant is the Cartesian one between the bond's two atoms, along the bond, and not a valence one.", "intensities": "An intensity is the usual double-harmonic one, per mole of cells, for only the named directions of the field. The normal one is from the slope of the whole cell's dipole, so it includes the slab's screening, and is that for a field in the vacuum. That slope is found from the forces in fields of ±0.1 V/Å. The in-plane one sums both directions, from PBEsol's Born charges by perturbation theory, with no dipole correction. These are rough on so few k-points, and what their sum misses zero by is taken off the slab's own heavy atoms. ", "anharmonicity": "“With anharmonicity” is an estimate for stretches of H, which takes each bond as a Morse oscillator whose exponent is from DFT's forces at ±0.06 Å, with one exponent for all of a carbon's H. It's rough for hydrogen-bonded groups."}, "known_errors": ["Against 31 measured bands of groups on semiconductors, r²SCAN+rVV10's wavenumbers (with anharmonicity for stretches of H, and otherwise harmonic) are a median 0.6% off, or 12 cm⁻¹, with 12 too high. 30 are within 6%, and the worst is 7% off. Of 23 differences of 20 cm⁻¹ or more between like bands, 23 have the right sign, and their median error is 30%. That passed our marks, which were a median of 2.5%, nine in ten within 6%, four signs in five, and differences to 50%.", "Intensities weren't checked on surfaces. In 21 measured bands of 8 small gases, r²SCAN+rVV10's are a median 18% off, and lie between 0.7 and 1.6 times the measured ones, which are themselves unsure by 10 to 20%.", "On 10 structures, letting one more shell of atoms move moved the bands above 1200 cm⁻¹ by a median of under 0.1% (at most 0.9%), and moved or split the lower ones by a median 0.7% (at most 7.4%). The former's intensities of over 10 km/mol changed by a median of under 1% (at most 87%).", "On 10 structures, a cutoff of 800 eV with finer grids (or on a metal a finer k-mesh and semicore shells) moved the bands above 1200 cm⁻¹ by a median 0.4% (at most 0.9%), and moved or split the lower ones by a median 0.2% (at most 2.1%). The former's intensities of over 10 km/mol changed by a median 3% (at most 25%).", "Wavenumbers are unscaled, and are for this one structure at rest, with its periodic images moving in phase. Overtones, Fermi resonances, line widths, temperature, other conformers and sites, and coupling to groups that are held are all left out."], "after_the_step": {"moving_atoms": "GeSiAsH₃", "modes_given": "9 of 18", "bands": [{"assignment": "As–H stretch of AsH₂ on Si", "at": "As145", "modes": 1, "harmonic_per_cm": {"r²SCAN+rVV10": 2148, "rev-vdW-DF2": 2054, "PBEsol": 2065}, "with_anharmonicity_per_cm": 2068, "harmonic_with_D_per_cm": 1529, "normal_intensity_km_per_mol": {"r²SCAN+rVV10": 3.8, "rev-vdW-DF2": 3.4, "PBEsol": 3.2}, "in_plane_intensity_km_per_mol": {"PBEsol": 50}, "bond_Å": {"r²SCAN+rVV10": 1.524, "rev-vdW-DF2": 1.54, "PBEsol": 1.538}, "force_constant_eV_per_Å2": 16.4}, {"assignment": "As–H stretch of AsH₂ on Si", "at": "As145", "modes": 1, "harmonic_per_cm": {"r²SCAN+rVV10": 2110, "rev-vdW-DF2": 2009, "PBEsol": 2017}, "with_anharmonicity_per_cm": 2025, "harmonic_with_D_per_cm": 1502, "normal_intensity_km_per_mol": {"r²SCAN+rVV10": 0.6, "rev-vdW-DF2": 0.8, "PBEsol": 4.0}, "in_plane_intensity_km_per_mol": {"PBEsol": 17}, "bond_Å": {"r²SCAN+rVV10": 1.527, "rev-vdW-DF2": 1.544, "PBEsol": 1.542}, "force_constant_eV_per_Å2": 16.1}, {"assignment": "Ge–H stretch of GeH on three Si", "at": "Ge12", "modes": 1, "harmonic_per_cm": {"r²SCAN+rVV10": 2081, "rev-vdW-DF2": 1984, "PBEsol": 2014}, "with_anharmonicity_per_cm": 2002, "harmonic_with_D_per_cm": 1482, "normal_intensity_km_per_mol": {"r²SCAN+rVV10": 18, "rev-vdW-DF2": 18, "PBEsol": 12}, "in_plane_intensity_km_per_mol": {"PBEsol": 38}, "bond_Å": {"r²SCAN+rVV10": 1.537, "rev-vdW-DF2": 1.553, "PBEsol": 1.546}, "force_constant_eV_per_Å2": 15.3}, {"assignment": "scissor of AsH₂ on Si", "at": "As145", "modes": 1, "harmonic_per_cm": {"r²SCAN+rVV10": 969, "rev-vdW-DF2": 938, "PBEsol": 925}, "harmonic_with_D_per_cm": 690, "normal_intensity_km_per_mol": {"r²SCAN+rVV10": 0.5, "rev-vdW-DF2": 0.3, "PBEsol": 0.2}, "in_plane_intensity_km_per_mol": {"PBEsol": 35}}, {"assignment": "rock of AsH₂ on Si", "at": "As145", "modes": 1, "harmonic_per_cm": {"r²SCAN+rVV10": 632, "rev-vdW-DF2": 610, "PBEsol": 605}, "harmonic_with_D_per_cm": 465, "normal_intensity_km_per_mol": {"r²SCAN+rVV10": 2.0, "rev-vdW-DF2": 1.9, "PBEsol": 2.8}, "in_plane_intensity_km_per_mol": {"PBEsol": 56}}, {"assignment": "wag of AsH₂ on Si", "at": "As145", "modes": 1, "harmonic_per_cm": {"r²SCAN+rVV10": 595, "rev-vdW-DF2": 579, "PBEsol": 566}, "harmonic_with_D_per_cm": 444, "normal_intensity_km_per_mol": {"r²SCAN+rVV10": 4.9, "rev-vdW-DF2": 5.2, "PBEsol": 3.9}, "in_plane_intensity_km_per_mol": {"PBEsol": 71}}, {"assignment": "bend of GeH on three Si", "at": "Ge12", "modes": 2, "harmonic_per_cm": {"r²SCAN+rVV10": 570, "rev-vdW-DF2": 543, "PBEsol": 543}, "range_per_cm": [563, 572], "harmonic_with_D_per_cm": 409, "normal_intensity_km_per_mol": {"r²SCAN+rVV10": 0.2, "rev-vdW-DF2": 0.3, "PBEsol": 0.2}, "in_plane_intensity_km_per_mol": {"PBEsol": 790}}, {"assignment": "Si–As stretch of AsH₂ on Si", "at": "As145", "share_percent": 65, "mixed_with": "motion of the slab's own bonds (35%)", "coupling_percent": 7, "modes": 1, "harmonic_per_cm": {"r²SCAN+rVV10": 405, "rev-vdW-DF2": 388, "PBEsol": 393}, "normal_intensity_km_per_mol": {"r²SCAN+rVV10": 1.3, "rev-vdW-DF2": 1.2, "PBEsol": 1.2}, "in_plane_intensity_km_per_mol": {"PBEsol": 6.8}, "bond_Å": {"r²SCAN+rVV10": 2.381, "rev-vdW-DF2": 2.402, "PBEsol": 2.385}, "force_constant_eV_per_Å2": 8.2}], "agreement": "rev-vdW-DF2's wavenumbers lie a mean 4.0% below r²SCAN+rVV10's, and it agrees on the order of 8 of 8 pairs of bands 20 to 200 cm⁻¹ apart. PBEsol's wavenumbers lie a mean 4.1% below r²SCAN+rVV10's, and it agrees on the order of 8 of 8 pairs of bands 20 to 200 cm⁻¹ apart.", "positions_Å": "Si11 8.28 7.69 13.73; Ge12 10.73 7.69 13.79; As145 7.43 7.54 15.95; H146 11.33 7.69 15.21; H147 6.00 7.54 15.42; H148 7.41 9.06 16.09"}, "difference_spectrum": {"about": "r²SCAN+rVV10's harmonic spectrum of the moving groups alone, after the step less before, for a field along the normal, with Gaussian lines 20 cm⁻¹ wide at half height. These are its largest peaks above 1030 cm⁻¹ that come from the bands given, each as the km/mol of one line of the same height. A band that only shifts makes a loss beside a gain, though one of the two can be too low or too weak to be listed. Gases aren't included. Nor are any groups that were held, whose intensities can change by as much or more, as an adsorbate screens or turns them.", "peaks": [{"per_cm": 2148, "gain": 3.7, "mostly": "As–H stretch of AsH₂ on Si"}, {"per_cm": 2081, "gain": 18, "mostly": "Ge–H stretch of GeH on three Si"}]}, "notes": ["No bands were calculated before the step, where the reacting site has only bare atoms."], "run_times": ["r²SCAN+rVV10 relaxation in VASP, after a rough warm-up in PBEsol (148 atoms): 857 s on 32 vCPUs (Intel Xeon).", "r²SCAN+rVV10 force constants and dipole derivatives by finite differences in VASP, after a rough warm-up in PBEsol, 2 runs (148 atoms): 6,208 to 12,069 s each on 32 vCPUs (AMD EPYC).", "r²SCAN+rVV10 forces in two fields along the normal in VASP, after a rough warm-up in PBEsol (148 atoms): 1,213 s on 32 vCPUs (Intel Xeon).", "rev-vdW-DF2 relaxation in VASP, after a rough warm-up in PBEsol (148 atoms): 2,221 s on 16 vCPUs (AMD EPYC).", "rev-vdW-DF2 force constants and dipole derivatives by finite differences in VASP, after a rough warm-up in PBEsol (148 atoms): 11,737 s on 16 vCPUs (AMD EPYC).", "rev-vdW-DF2 forces in two fields along the normal in VASP, after a rough warm-up in PBEsol (148 atoms): 1,106 s on 16 vCPUs (AMD EPYC).", "PBEsol relaxation in VASP, after a rough warm-up in PBEsol (148 atoms): 1,147 s on 16 vCPUs (AMD EPYC).", "PBEsol force constants and dipole derivatives by finite differences in VASP, after a rough warm-up in PBEsol (148 atoms): 6,798 s on 16 vCPUs (AMD EPYC).", "PBEsol Born charges by perturbation theory in VASP, after a rough warm-up in PBEsol (148 atoms): 3,096 s on 16 vCPUs (AMD EPYC).", "PBEsol forces in two fields along the normal in VASP, after a rough warm-up in PBEsol (148 atoms): 707 s on 16 vCPUs (AMD EPYC)."]}